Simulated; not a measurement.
{"property": "core-level binding energies and their shifts (XPS)", "surface": "Ru(0001), with a quarter layer of O in hcp hollows (2×2)", "series": ["Core levels after adsorption of IMe on metals with adsorbed O, changing the metal, with its usual cover of O", "Core levels after adsorption of IMe on the metals, nitrides and oxides that meet in selective deposition, changing the surface", "Core levels after adsorption of IMe on Ru(0001), changing how the surface is ended"], "slab": "The slab was cut from the bulk crystal, with 4 atomic layers. The lowest 2 are held at the bulk's places. Here its cell has 64 Ru, 4 O, 5 C, 2 N and 8 H in all, on 1.01 nm², which makes 0.99 of the added species per nm².", "definition": "A binding energy is the energy that takes one electron out of that atom's core shell, with the other electrons relaxed and the nuclei held, as in the main line of an X-ray photoelectron spectrum (XPS). It counts from the Fermi level. For a shift from a gas, the clean face's work function is added. A shift is this line less the other, so that a positive one is a higher binding energy. Its initial-state part is the change in the depth of the shell's Kohn–Sham level without a hole, and its final-state part is the rest, which is negative where the hole is better screened. Satellites, multiplets and vibrations are left out.", "method": "Plane-wave PAW DFT in VASP 6.6.1, in r²SCAN, RPBE and PBEsol, all on that one structure, with a cutoff of 450 eV, real-space projectors, Gaussian smearing of 0.15 eV, a shifted 3×3 mesh, and the Coulomb kernel cut off across the vacuum. The PAW files are Ru, O, C, N_GW and H. Each energy is the difference of two self-consistent total energies, with and without the hole (ΔSCF). The hole is spherical and has no spin, and the rest of the core is frozen. The runs have no spin. The electron goes to the Fermi level. Our own classical correction, for a charge and its mirror image with the calculated dipole, takes out the repulsion of the hole's periodic images. Charges are Bader's, from critic2, and count the hole's own. They're only a rough guide to a shift, since a hole makes its atom's basin swell, and the border between two atoms of one element moves easily. So a species' gain of Bader electrons overstates what the hole draws from the slab, most of all where its atom is bonded to the surface. A bond here is a distance within about 0.4 Å of the sum of two covalent radii.", "scale": "The calculation gives only differences, so each functional is made to match one measured line of each element, which no shift depends on: N 1s at 405.52 eV in NH3 gas (as given by Jana and Herbert, 2023); C 1s at 290.84 eV in CH4 gas (as given by Wang and Chong, 2025); Ru 3d5/2 at 280 eV from the Fermi level in ruthenium (as given by the X-Ray Data Booklet); O 1s at 539.9 eV in H2O gas (as given by Ozaki et al., 2016).", "known_errors": "Our lab check was on faces of metals, clean and with atoms or small molecules. r²SCAN missed 19 measured shifts of the substrate's own top atoms by 0.07 eV on average, or 20% of their mean size (RPBE by 0.06 eV and PBEsol by 0.06 eV), and by 0.1 at most, and had the right sign in 15 of the 15 of 0.2 eV or more. It missed 34 binding energies by 0.20 eV on average, or 0.05% (RPBE by 0.26 eV and PBEsol by 0.27 eV), and by 0.7 at most. In a change of those from one species or surface to another it missed by 0.29 eV, or 23% of the changes' mean size. That met our own marks. It had no case like this one, with such a species on this sort of substrate, so these values' errors may be larger. On the molecules by which we chose the PAW files, r²SCAN's shifts differed on average from those of all-electron PySCF, whose whole core relaxes, by 0.04 eV for N (1%; 8 molecules; 0.02 eV in the final-state part alone), 0.05 eV for C (1%; 10 molecules; 0.03 eV in the final-state part alone), 0.34 eV for Ru (5%; 3 molecules; 0.07 eV in the final-state part alone) and 0.03 eV for O (2%; 8 molecules; 0.05 eV in the final-state part alone). In tests on Al, Cu or Ru, a line moved by 0.02 eV on average and 0.07 at most with the holes twice as far apart, at the same coverage (6 holes, in PBEsol); by 0.01 eV on average and 0.02 at most with a finer k-mesh (6 holes, in PBEsol); by 0.04 eV on average and 0.14 at most with a cutoff of 600 eV and exact projectors (6 holes, in r²SCAN). At the top of a tall species the holes' distance moved one by 0.11 eV. No thicker slab of a metal was tested. No shift of a surface species from a free molecule was checked against measurements, and such a one also has the error of the face's vacuum level. The lines are for this coverage, and include the field of the species in the other cells. In three PBEsol tests outside metals, a quarter of the coverage moved a line by 0.14 to 0.37 eV, or 14 to 27% of the species' change to the vacuum level. A line also depends on its structure: bonds 0.02 Å shorter moved one molecule's Hf 4f by 0.22 eV.", "substrate": {"about": "Its own lines are of a hole in a supercell of 96 atoms of the bulk crystal, at the slab's calculated lattice. The scales' crystals have lattices of their own, so even a pure metal's line can differ a little from the one that sets its scale.", "binding_energy_eV": {"Ru 3d5/2": {"r²SCAN": 279.99, "RPBE": 280.0, "PBEsol": 279.99}}, "clean_face's_work_function_eV": {"r²SCAN": 5.21, "RPBE": 5.02, "PBEsol": 5.3}, "work_function_with_the_species_in_r²SCAN_eV": 3.59}, "lines": [{"line": "N 1s", "atom": "N1", "which_is": "N in IMe, bonded to 3 C, and to Ru of the surface", "atoms_like_it_with_itself": 2, "bond_lengths_ang": {"C": [1.43, 1.46, 1.47], "surface Ru": [2.15]}, "height_over_the_clean_face's_outermost_heavy_atom_ang": 0.9, "binding_energy_eV": {"r²SCAN": 400.52, "RPBE": 400.52, "PBEsol": 400.64}, "shifts": [{"from": "free IMe's N bonded to 3 C", "eV": {"r²SCAN": -0.07, "RPBE": -0.19, "PBEsol": -0.02}, "initial-state_part_in_r²SCAN_eV": 2.75, "final-state_part_in_r²SCAN_eV": -2.82}], "in_r²SCAN": {"bader_charge_without_and_with_the_hole_e": [-1.17, -1.16], "species'_gain_of_bader_electrons_with_the_hole": 0.78, "correction_for_the_hole's_images_already_included_eV": -0.01}}, {"line": "C 1s", "atom": "C2", "which_is": "C in IMe, bonded to 2 N, and to O of the surface", "atoms_like_it_with_itself": 1, "bond_lengths_ang": {"N": [1.43, 1.43], "surface O": [1.25]}, "height_over_the_clean_face's_outermost_heavy_atom_ang": 0.8, "binding_energy_eV": {"r²SCAN": 287.8, "RPBE": 287.66, "PBEsol": 287.81}, "shifts": [{"from": "free IMe's C bonded to 2 N", "eV": {"r²SCAN": 2.96, "RPBE": 2.73, "PBEsol": 2.92}, "initial-state_part_in_r²SCAN_eV": 5.97, "final-state_part_in_r²SCAN_eV": -3.01}], "in_r²SCAN": {"bader_charge_without_and_with_the_hole_e": [1.57, 0.28], "species'_gain_of_bader_electrons_with_the_hole": 1.52, "correction_for_the_hole's_images_already_included_eV": 0.0}}, {"line": "C 1s", "atom": "C3", "which_is": "C in IMe, bonded to H, C and N, and to Ru of the surface", "atoms_like_it_with_itself": 2, "bond_lengths_ang": {"H": [1.08], "C": [1.44], "N": [1.46], "surface Ru": [2.16]}, "height_over_the_clean_face's_outermost_heavy_atom_ang": 0.9, "binding_energy_eV": {"r²SCAN": 285.46, "RPBE": 285.46, "PBEsol": 285.56}, "shifts": [{"from": "free IMe's C bonded to H, C and N", "eV": {"r²SCAN": -0.21, "RPBE": -0.3, "PBEsol": -0.1}, "initial-state_part_in_r²SCAN_eV": 2.65, "final-state_part_in_r²SCAN_eV": -2.86}], "in_r²SCAN": {"bader_charge_without_and_with_the_hole_e": [0.2, -0.8], "species'_gain_of_bader_electrons_with_the_hole": 0.84, "correction_for_the_hole's_images_already_included_eV": -0.01}}, {"line": "C 1s", "atom": "C4", "which_is": "C in IMe, bonded to 3 H and N", "atoms_like_it_with_itself": 2, "bond_lengths_ang": {"H": [1.09, 1.09, 1.09], "N": [1.47]}, "height_over_the_clean_face's_outermost_heavy_atom_ang": 1.9, "binding_energy_eV": {"r²SCAN": 286.22, "RPBE": 286.18, "PBEsol": 286.1}, "shifts": [{"from": "free IMe's C bonded to 3 H and N", "eV": {"r²SCAN": -0.32, "RPBE": -0.47, "PBEsol": -0.33}, "initial-state_part_in_r²SCAN_eV": 1.98, "final-state_part_in_r²SCAN_eV": -2.3}], "in_r²SCAN": {"bader_charge_without_and_with_the_hole_e": [0.29, -0.8], "species'_gain_of_bader_electrons_with_the_hole": 0.6, "correction_for_the_hole's_images_already_included_eV": -0.06}}, {"line": "Ru 3d5/2", "atom": "Ru5", "which_is": "surface Ru bonded to 9 Ru, and to 2 C of the species", "atoms_like_it_with_itself": 1, "bond_lengths_ang": {"Ru": "2.64 to 2.76", "species C": [2.16, 2.16]}, "height_over_the_clean_face's_outermost_heavy_atom_ang": -1.0, "binding_energy_eV": {"r²SCAN": 279.91, "RPBE": 279.91, "PBEsol": 279.89}, "shifts": [{"from": "the substrate's own line", "eV": {"r²SCAN": -0.09, "RPBE": -0.09, "PBEsol": -0.1}, "initial-state_part_in_r²SCAN_eV": -0.16, "final-state_part_in_r²SCAN_eV": 0.07}], "in_r²SCAN": {"bader_charge_without_and_with_the_hole_e": [0.08, -0.22], "correction_for_the_hole's_images_already_included_eV": 0.0}}, {"line": "O 1s", "atom": "O6", "which_is": "surface O bonded to Ru, and to C of the species", "atoms_like_it_with_itself": 1, "bond_lengths_ang": {"Ru": [2.25], "species C": [1.25]}, "height_over_the_clean_face's_outermost_heavy_atom_ang": 1.0, "binding_energy_eV": {"r²SCAN": 531.52, "RPBE": 531.47, "PBEsol": 531.6}, "in_r²SCAN": {"bader_charge_without_and_with_the_hole_e": [-1.17, -0.73], "correction_for_the_hole's_images_already_included_eV": -0.01}}, {"line": "Ru 3d5/2", "atom": "Ru7", "which_is": "surface Ru bonded to 9 Ru, and to N of the species", "atoms_like_it_with_itself": 2, "bond_lengths_ang": {"Ru": "2.55 to 2.84", "species N": [2.15]}, "height_over_the_clean_face's_outermost_heavy_atom_ang": -1.2, "binding_energy_eV": {"r²SCAN": 279.96, "RPBE": 279.97, "PBEsol": 279.98}, "shifts": [{"from": "the substrate's own line", "eV": {"r²SCAN": -0.03, "RPBE": -0.03, "PBEsol": -0.02}, "initial-state_part_in_r²SCAN_eV": -0.06, "final-state_part_in_r²SCAN_eV": 0.03}], "in_r²SCAN": {"bader_charge_without_and_with_the_hole_e": [0.13, -0.17], "correction_for_the_hole's_images_already_included_eV": 0.0}}], "agreement_of_the_functionals": {"shifts_whose_sign_they_agree_on": 2, "shifts_whose_sign_they_disagree_on": 0, "other_shifts_within_0.1_eV_of_zero_in_one_or_more": 4, "their_mean_span": "0.13 eV, or 21% of the shifts' mean size"}, "clean_face's_top_atoms'_binding_energies_in_r²SCAN_eV": ["O bonded to 3 Ru, 0.0 Å deep: 530.12", "Ru bonded to O and 9 Ru, 1.1 Å deep: 280.10", "Ru bonded to 9 Ru, 1.2 Å deep: 279.49", "Ru bonded to 12 Ru, 3.2 Å deep: 280.20"], "structure": {"about": "In Å, with z along the outward normal. The atoms with lines are numbered, and the rest of the species and the slab's nearest atoms follow.", "cell_ang": [[10.788, 0.0, 0.0], [-5.394, 9.343, 0.0], [0.0, 0.0, 21.0]], "atoms": ["N1 0.00 0.00 0.00", "C2 -1.16 -0.83 -0.09", "C3 -0.44 1.40 0.01", "C4 1.04 -0.42 0.95", "Ru5 -1.17 2.09 -1.90", "O6 -1.16 -2.07 0.12", "Ru7 0.26 -0.23 -2.12", "C -3.37 -0.41 0.95", "N -2.32 0.00 0.00", "C -1.88 1.40 0.02", "H -4.28 0.15 0.73", "H -3.56 -1.47 0.81", "H -3.03 -0.22 1.97", "H -2.48 2.05 0.64", "H 0.17 2.05 0.63", "H 1.95 0.14 0.73", "H 0.70 -0.22 1.97", "H 1.23 -1.48 0.81", "Ru -2.58 -0.22 -2.12", "Ru -1.16 -2.53 -2.08", "Ru 1.55 0.55 -4.17", "Ru 0.21 -1.79 -4.16", "Ru 2.84 -0.27 -2.08", "Ru -1.16 0.57 -4.18", "Ru 1.57 -2.49 -2.08", "Ru -2.42 4.41 -2.05", "Ru 1.51 2.11 -2.16", "Ru 0.10 4.42 -2.05", "Ru -3.83 2.11 -2.16", "Ru -2.49 2.90 -4.17", "Ru 0.17 2.91 -4.17", "O -6.55 0.55 -0.90", "Ru -5.16 -0.27 -2.08", "Ru -3.90 -2.50 -2.08", "O 1.54 5.22 -0.91", "O -3.85 5.22 -0.91"]}, "run_times": ["the ground state of a slab in VASP, in PBEsol and then RPBE and then r²SCAN (83 atoms): 1,606 s on 16 vCPUs (AMD EPYC).", "a core hole of a slab in VASP, in PBEsol and then RPBE and then r²SCAN, 7 runs (83 atoms): 1,233 to 2,539 s each on 16 vCPUs (AMD EPYC, Intel Xeon)."]}